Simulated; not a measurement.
{"formula": "Sr3BN3", "space_group": "P4/mmm", "property": "orbital make-up of the electronic states", "method": {"name": "r²SCAN, with Löwdin's projections of the states", "program": "our DFT code", "known_error": "In our tests on 61 crystals, our DFT code and VASP agreed within 0.05 eV on a centre and 1 point on a share nine times in ten, but another choice of orbitals often changes a share by 10 to 60% of itself, and typically moves a centre by 0.1 eV, or by 0.3 for an early metal's d and 0.7 for a metal's p."}, "notes": ["Our DFT code projects the states on free atoms' orbitals, made orthogonal by Löwdin's method, and our own script averages over energy, so counts and shares are approximate.", "A shell's centre is the mean energy of the middle 80% of its filled states, over all its element's atoms, and its marks are the means around their 10% and 90% points. Its count includes its share of the bonds, so a formally empty shell has one too.", "What a shell has below the lowest energy that is counted, as in the 2s bands of N, O and F, is left out, so its count can be short.", "Energies are from the valence-band top, and states are counted down to −12 eV. A shell may have gaps between its marks, so its centre is a mean and needn't be a level. Weight in a distant band can pull a mark far out, and the centre too.", "The shares of the highest filled and the lowest empty state are means over any states that are degenerate with them. Those within 0.3 eV can differ, since a flatter band nearby can outweigh that state.", "The empty d shell of Sr is projected on for the shares, and not for the counts.", "The d shell of Sr is wide enough to take in part of the neighbours' states, so its weight in the filled states can be too high."], "caution": "Some of these results are doubtful; see the notes after them.", "values": {"filled_shells": {"B 2p": {"electrons_per_atom": 1.6, "centre_eV": -4.82, "lower_mark_eV": -5.4, "upper_mark_eV": -4.3}, "N 2p": {"electrons_per_atom": 4.6, "centre_eV": -2.87, "lower_mark_eV": -5.5, "upper_mark_eV": -0.8}}, "shares_within_0.3_eV_of_the_valence_band_top_percent": {"N 2p": 82, "Sr 4d": 14, "the rest": 4}, "shares_within_0.3_eV_of_the_conduction_band_bottom_percent": {"Sr 4d": 13, "N 2p": 7, "the rest": 80}, "shares_of_the_highest_filled_state_percent": {"N 2p": 88, "Sr 4d": 9, "the rest": 3}, "shares_of_the_lowest_empty_state_percent": {"Sr 4d": 11, "N 2p": 2, "the rest": 87}}, "structure": {"cell": {"a": 3.825, "c": 8.395}, "sites": [["Sr", "1a", 0, 0, 0], ["Sr", "2h", 0.5, 0.5, 0.2858], ["B", "1b", 0, 0, 0.5], ["N", "1c", 0.5, 0.5, 0], ["N", "2g", 0, 0, 0.3392]], "relaxed_in": "r²SCAN", "starting_structure": "a calculated one from the Open Quantum Materials Database"}, "ground_state": {"method": "r²SCAN", "program": "our DFT code", "energy_above_hull_meV_per_atom": 0, "magnetic_order": "none"}, "notes_on_the_results": {"notes": ["The rest of the states lies in shells that aren't named, such as most elements' outer s, or in no orbital, as between the atoms. At the conduction-band bottom it is so large that the named shells are a poor description. Most metals' empty p shells aren't projected on, so their neighbours' counts and shares take in part of that weight.", "The remaining notes are on the crystal's structure and ground state.", "At its size, the gap in r²SCAN is typically 20 to 40% too narrow, by our tests, and can be under half the real one."]}, "run_times": {"this_property": ["Our DFT code, r²SCAN single point with density of states, 2 runs (7 atoms, 256 k-points, 1,575-point k-mesh for the density of states): 14 to 16 s each on 4 vCPUs (AMD EPYC).", "Of these, the runs added for the analysis of the shells (methods run: r²SCAN) used 56 vCPU-seconds.", "Of these, the runs added for the analysis of the band edges (methods run: r²SCAN) used 64 vCPU-seconds.", "A calculation may also rest on runs that weren't added for it."]}}